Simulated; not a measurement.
{"formula": "NbFe4Ru", "space_group": "F-43m", "property": "magnetic ground state among collinear orders", "method": {"name": "r²SCAN", "program": "dft", "known_error": "On metals of V to Ni other than oxides and halides in our tests, it told rightly whether a magnet has a net moment or is an antiferromagnet in 82 of 96, made strong magnets' net moments 14% too large on average, and gave moments to 13 of 22 that have no magnetic order. Its competing phases and elements may have used any of our builds. Put on one zero, their energies agreed within 0.13 meV per atom in nine of ten, but about one magnetic run in fifty ended in another state."}, "notes": ["The moments are spins alone, and a site's is that within a sphere whose radius is about 0.4 of its atom's shortest bond.", "Moments that are too large can reverse the polarisation's sign, as they do in iron.", "r²SCAN puts the magnetic metals Cr, Fe and Co too low in energy beside many of their compounds, so one that has been made can seem unstable, most of all where that element is among its competing phases.", "In our tests r²SCAN made most magnetic metals' net moments too large, a few by over half. A weak moment can be several times too large, and even a large one may not be real."], "caution": "Some of these results are doubtful; see the notes after them.", "structure": {"cell": {"a": 6.812}, "sites": [["Nb", "4a", 0, 0, 0], ["Fe", "16e", 0.6248, 0.6248, 0.6248], ["Ru", "4c", 0.25, 0.25, 0.25]], "relaxed_in": "r²SCAN", "starting_structure": "a calculated one from the Alexandria database"}, "values": {"magnetic_order": "ferrimagnetic", "kind_of_order_is_decided_in_this_method": true, "net_moment_μB_per_formula_unit": 11.15, "magnetisation_T": 1.64, "site_moments_μB": {"Nb": -0.56, "Fe": 2.73, "Ru": 1.41}, "spin_polarisation_at_fermi_level_percent": -41, "list_of_orders": [{"order": "parallel spins on Fe and Ru with Nb opposed", "energy_meV_per_magnetic_atom": 0}, {"order": "spins opposed in 1/3 of the Fe–Fe pairs at 2.41 Å and 1/3 of the Fe–Ru pairs at 2.82 Å (0.4 μB on Ru)", "energy_meV_per_magnetic_atom": 142}, {"order": "spins opposed in 1/4 of the Fe–Fe pairs at 2.41 Å and 1/4 of the Fe–Ru pairs at 2.82 Å (0.9 μB on Ru)", "energy_meV_per_magnetic_atom": 162}]}, "ground_state": {"method": "r²SCAN", "program": "dft", "energy_above_hull_meV_per_atom": 70}, "notes_on_the_results": {"notes": ["By their coarse meshes of k-points, the list's energies can be several meV off.", "The polarisation is averaged over about 0.1 eV, and is negative since it favours the minority spin.", "This is the lowest state found from 12 collinear starts. The list's distances and energies, per Fe or Ru atom, are from rougher runs with fewer k-points, on the structure relaxed from parallel spins. With the two compared states relaxed and with the full k-points, the best other state whose large spins aren't parallel lies 135 meV per Fe or Ru atom higher. The list leaves out further states, from +204 up.", "The ground state leaves out spin–orbit coupling, which is strong on Ru, and can change or remove the moments, and with them the order and any gap."]}}